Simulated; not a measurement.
{"formula": "Ti2SbS", "space_group": "R3m", "property": "orbital make-up of the electronic states", "method": {"name": "r²SCAN, with Löwdin's projections of the states", "program": "our DFT code", "known_error": "In our tests on 61 crystals, our DFT code and VASP agreed within 0.05 eV on a centre and 1 point on a share nine times in ten, but another choice of orbitals often changes a share by 10 to 60% of itself, and typically moves a centre by 0.1 eV, or by 0.3 for an early metal's d and 0.7 for a metal's p."}, "notes": ["Our DFT code projects the states on free atoms' orbitals, made orthogonal by Löwdin's method, and our own script averages over energy, so counts and shares are approximate.", "A shell's centre is the mean energy of the middle 80% of its filled states, over all its element's atoms, and its marks are the means around their 10% and 90% points. Its count includes its share of the bonds, so a formally empty shell has one too.", "Energies are from the Fermi level, and states are counted down to −17 eV. A shell may have gaps between its marks, so its centre is a mean and needn't be a level. Weight in a distant band can pull a mark far out, and the centre too.", "Densities of states are of both spins, and are converged to about 5%, except beside narrow peaks and in dips. Those at the Fermi level are averaged over about 0.1 eV, so beside a steep edge they take in its tail.", "The rest of the states lies in shells that aren't named, such as most elements' outer s, or in no orbital, as between the atoms. Most metals' empty p shells aren't projected on, so their neighbours' counts and shares take in part of that weight.", "These states are calculated without spin–orbit coupling, which would split Sb 5p."], "values": {"filled_shells": {"Ti 3d": {"electrons_per_atom": 3.1, "centre_eV": -2.53, "lower_mark_eV": -7.1, "upper_mark_eV": -0.4}, "Sb 5s": {"electrons_per_atom": 1.6, "centre_eV": -10.13, "lower_mark_eV": -11.5, "upper_mark_eV": -7.0}, "Sb 5p": {"electrons_per_atom": 3.7, "centre_eV": -3.44, "lower_mark_eV": -6.3, "upper_mark_eV": -1.4}, "S 3p": {"electrons_per_atom": 4.5, "centre_eV": -6.37, "lower_mark_eV": -7.5, "upper_mark_eV": -4.9}}, "states_at_the_fermi_level_per_eV_per_atom": 0.65, "mean_states_per_eV_per_atom_in_ranges_from_the_fermi_level": {"−1.5 to 0 eV": 0.57, "−0.3 to 0 eV": 0.53, "0 to 0.3 eV": 0.78, "0 to 1.5 eV": 1.28}, "shares_at_the_fermi_level_percent": {"Ti 3d": 86, "Sb 5p": 5, "S 3p": 2, "Sb 5s": 1, "the rest": 6}, "states_at_the_fermi_level_per_eV_per_atom_of_its_element": {"Ti 3d": 1.11, "Sb 5s": 0.021, "Sb 5p": 0.14, "S 3p": 0.058}}, "structure": {"cell": {"a": 3.568, "c": 19.339}, "sites": [["Ti", "3a", 0, 0, 0], ["Ti", "3a", 0, 0, 0.2025], ["Sb", "3a", 0, 0, 0.4333], ["S", "3a", 0, 0, 0.6021]], "relaxed_in": "r²SCAN", "starting_structure": "a calculated one from the Alexandria database"}, "ground_state": {"method": "r²SCAN", "program": "our DFT code", "energy_above_hull_meV_per_atom": 112, "magnetic_order": "none"}, "notes_on_the_results": {"notes": ["Within 1.5 eV of the Fermi level the density of states, per eV and atom and averaged over about 0.1 eV, is highest (1.86) at +1.05 eV. Within 1.5 eV of the Fermi level it is lowest (0.10) at −0.60 eV."]}, "run_times": {"this_property": ["Our DFT code, r²SCAN single point with density of states (4 atoms, 12×12×12 k-mesh, 21×21×21 k-mesh for the density of states): 16 s on 16 vCPUs (AMD EPYC)."]}}